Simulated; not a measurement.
{"step": "CH2N* → HCN* + H*", "covered_by": "Si*, 14 in the cell, or 14.4 a nm²", "face": "CsCl-type RuSi(110)", "about": "Part of a network of reactions for the thermal atomic layer deposition of RuSi on itself. The slab was cut from the crystal at rev-vdW-DF2's lattice (a = 2.931 Å), and is 6.3 Å thick, with its lowest 50% of atoms held and Ru and Si outermost. In rev-vdW-DF2 it had the lowest surface energy of 8 endings of 5 low-index faces that aren't polar, each in its smallest cell, at chemical potentials midway between those of the film's equilibria with its two neighbouring solids. In rev-vdW-DF2's tests of this slab with Cl, CO and an adatom, a finer k-mesh than the energies' moved an energy of adsorption by up to 0.03 eV (1.5%), a wider cell (where the site was the same) by 0.02 eV (1.1%), and more held layers by 0.04 eV (2.2%), where the percentages are of those energies' mean size. The film is taken to be this form of the crystal, though it may grow in another, or be amorphous.", "method": "Plane-wave PAW DFT in our DFT code. rev-vdW-DF2 made the structures and vibrations, from starts that learned potentials proposed, and r²SCAN+rVV10, optB88-vdW and RPBE are single points on those structures. optB88-vdW is close kin to rev-vdW-DF2, so their agreement shows little. RPBE has no dispersion, so it binds large fragments too weakly, to the slab and to each other. A star marks what is adsorbed. Energies are electronic, with no zero-point energy unless they say so. PET-MAD ran with D3 dispersion. The slab is Ru32Si32, with its lowest 32 atoms held, in a cell of 0.97 nm² by 25 Å, with a dipole correction. Its k-mesh is 2×2 shifted for structures and 3×3 for energies, which are extrapolated from a Gaussian smearing of 0.2 eV. Each energy had a search for lower electronic states. rev-vdW-DF2's also tested for a magnet, and the other methods have spin only where it found one. In a bond or a structure the slab's atoms are marked (s) and the layer's (l), and z is from the slab's highest atom under the layer alone. Atoms count as bonded within 1.22 times the sum of their covalent radii plus 0.1 Å, and hollows of different stacking aren't told apart. Wavenumbers are with the slab held still, so by the reduced mass the stretch of a bond to one of its atoms is too low, by up to about half where that atom is much the lighter. The layer is held still too, so the stretch of a heavy atom's bond to one of its light atoms can be several times too low. The layer serves as the surface. Its atoms stay near their places in the lowest arrangement found in which all touch the slab, and none of the slab's moves by over about 1.8 Å. Each energy is taken against that layer alone. Whatever the equation names is added to the whole layer. Whether such a layer would form, or last at a process's temperature, isn't tested here. Each reactant and product is at its lowest found, in a cell of its own with the whole layer.", "the_layer_alone_in_rev-vdW-DF2": {"copies_by_their_bonds": {"Si to 1 Ru and 1 Si": 10, "Si to 2 Ru and 1 Si": 4}, "contacts_of_bonding_length_between_copies": {"Si–Si": 22}}, "search": "The learned potential PET-MAD began 18 scans and 40 guesses with the bonds half made, and refined the lowest. DFT tried 2 of its lowest paths, and a lower one may exist. Moves between sites are taken to be faster than the step.", "known_errors": ["Against 15 barriers of small molecules on Ru, Rh, Ir and NiAl, derived from measurements (three are those of functionals that match molecular beams, one of them RPBE), the mean absolute error was 0.41 eV (46% of the mean size) in rev-vdW-DF2, 0.50 (55%) in r²SCAN+rVV10, 0.35 (39%) in optB88-vdW and 0.16 (18%) in RPBE. On average rev-vdW-DF2 put the 7 from the gas 0.56 eV (77%) too low, the 5 splittings on the surface 0.29 eV (31%) too low and the 3 recombinations 0.28 eV (22%) too high. In rev-vdW-DF2, 29 differences between them of over 0.2 eV (0.87 on average) were 58% off, and 86% had the right sign. So rev-vdW-DF2 missed our pass mark (0.2 eV and 25%, with differences under 50% off and 85% right in sign). RPBE met it. Trends between faces are barely tested. No measured case had a halogen, a precursor or a large ligand, or was on Mo or a silicide.", "That check is of clean faces. Among spectators only two values were checked, water's binding among O on Ru and CO's barrier to burning among O on Rh (with 0.44 of a layer, against the measured 0.5), and the mean absolute error was 0.18 eV (20% of the mean size) in rev-vdW-DF2, 0.33 (37%) in r²SCAN+rVV10, 0.18 (21%) in optB88-vdW and 0.27 (30%) in RPBE. These are too few for a pass.", "A lower arrangement may exist. A fragment that is no step's reactant has seldom had such a start.", "Of 161 random states and tops on covered faces, a search twice as long from another seed found one lower by over 0.1 eV for 29 (18%), by 1.12 eV at most, and only a higher one for 25. It found one for 1 of the 2 that had none.", "In 14 random cases with no spin in the narrower cells, VASP's r²SCAN+rVV10 gave the saddles' heights over their two ends within 0.008 eV of this program's on average (1.0% of their mean size), and 0.04 eV at worst."], "outcome": "The top is a saddle that was converged on DFT's forces, with a negative curvature along its mode. DFT relaxations from its two sides gave the structures before and after it. Those could stop at 0.05 eV/Å, so either may be a shelf and no true minimum.", "top_above_the_reactants_eV": {"covered": {"rev-vdW-DF2": 1.93, "r²SCAN+rVV10": 2.17, "optB88-vdW": 1.89, "RPBE": 1.98, "range": "0.28 eV, 14% of their mean size (0.28 eV without RPBE)"}, "clean": {"rev-vdW-DF2": 1.48, "r²SCAN+rVV10": 1.56, "optB88-vdW": 1.52, "RPBE": 1.45}}, "top_above_the_products_eV": {"covered": {"rev-vdW-DF2": 1.17, "r²SCAN+rVV10": 1.19, "optB88-vdW": 1.24, "RPBE": 1.18, "range": "0.07 eV, 6% of their mean size (0.07 eV without RPBE)"}, "clean": {"rev-vdW-DF2": 0.37, "r²SCAN+rVV10": 0.33, "optB88-vdW": 0.46, "RPBE": 0.65}}, "reaction_energy_eV": {"covered": {"rev-vdW-DF2": 0.76, "r²SCAN+rVV10": 0.97, "optB88-vdW": 0.65, "RPBE": 0.79, "range": "0.32 eV, 40% of their mean size (0.32 eV without RPBE)", "signs": "agree"}, "clean": {"rev-vdW-DF2": 1.11, "r²SCAN+rVV10": 1.23, "optB88-vdW": 1.06, "RPBE": 0.8}}, "rise_of_the_top_from_the_clean_face_eV": {"rev-vdW-DF2": 0.03, "r²SCAN+rVV10": 0.04, "optB88-vdW": -0.18, "RPBE": 0.03, "range": "0.22 eV, of values near zero (0.22 eV without RPBE)", "signs": "differ"}, "rates": {"about": "By transition-state theory, at kT/h over the highest in free energy of the top and the two sides, with no tunnelling, diffusion or count of equivalent paths. Where two fragments meet, a constant is per site, and is to be multiplied by both coverages. The adsorbate's atoms vibrate harmonically on a rigid slab, with imaginary modes and those under 50 cm⁻¹ raised to that, which understates the entropy of what is loosely bound. They leave out the layer's own vibrations and the entropy of its arrangements.", "°C": [200, 300, 400], "forward": {"rev-vdW-DF2_zero_point_change_to_the_top_eV": -0.2, "rev-vdW-DF2_prefactor_over_the_top_at_300_°C_per_s": "1.3e+13", "log10_rate_constant_per_s": {"rev-vdW-DF2": [-5.4, -2.1, 0.2], "r²SCAN+rVV10": [-7.9, -4.2, -1.5], "optB88-vdW": [-5.0, -1.8, 0.5], "RPBE": [-6.0, -2.5, -0.1], "range": [2.9, 2.4, 2.0], "range_without_RPBE": [2.9, 2.4, 2.0]}}, "backward": {"rev-vdW-DF2_zero_point_change_to_the_top_eV": -0.09, "rev-vdW-DF2_prefactor_over_the_top_at_300_°C_per_s": "1.5e+13", "log10_rate_constant_per_s": {"rev-vdW-DF2": [1.6, 3.7, 5.2], "r²SCAN+rVV10": [1.3, 3.5, 5.0], "optB88-vdW": [0.9, 3.1, 4.6], "RPBE": [1.4, 3.6, 5.0], "range": [0.7, 0.6, 0.6], "range_without_RPBE": [0.7, 0.6, 0.6]}}}, "in_rev-vdW-DF2": {"apart": {"CH2N*": "C to 1 Si; N to 2 Si", "HCN*": "C to 2 Si; N to 2 Si", "H*": "H to 1 Si"}, "along_the_path": {"before": {"eV_against_the_top_on_the_structures_mesh": -1.89, "parting_C1–H3_Å": 1.1, "bonded": "C to 1 Si; N to 2 Si"}, "top": {"eV_against_the_top_on_the_structures_mesh": 0.0, "parting_C1–H3_Å": 1.78, "bonded": "C to 1 Si; H to 1 Si; N to 2 Si"}, "after": {"eV_against_the_top_on_the_structures_mesh": -0.51, "parting_C1–H3_Å": 2.78, "bonded": "C to 1 Si; H to 1 Si; N to 2 Si"}}, "at_the_top": {"bonds_to_the_slab_Å": {"C1–Si(l)": [1.89], "H3–Si(l)": [1.6], "N4–Si(l)": [1.8, 1.84]}, "own_bonds_Å": {"C1–H2": 1.1, "C1–N4": 1.4}, "bader_charge_e": -2.44, "bader_charges_e": {"C1": -0.31, "H2": 0.07, "H3": -0.45, "N4": -1.75}, "work_function_eV": {"the_layer_alone": 4.31, "with_it": 4.18}, "wavenumbers_cm-1": "856i 286 370 381 525 542 622 792 1047 1168 1516 2994", "structure_Å": "C1 0.00 0.00 3.39; H2 0.32 -0.16 4.43; H3 -0.83 -1.55 3.65; N4 -0.68 1.19 3.09; Si(l) 0.85 -0.75 1.88; Si(l) -0.79 -2.62 2.46; Si(l) 0.62 2.03 2.10; Si(l) -2.30 1.35 2.31"}}, "doubts": ["Some of these results are doubtful; see the notes after them."], "notes_on_the_results": {"doubts": ["H* moves distant atoms of the slab or the layer by up to 1.03 Å, so its energy may include a change of the face itself."]}, "run_times": ["a search for a fragment's layers with the learned potential PET-MAD (84 atoms): 1,604 s on 16 vCPUs (AMD EPYC).", "anneals by molecular dynamics, and relaxations with a learned potential, and not DFT (78 atoms): 102 s on one shared H100.", "relaxations with a learned potential, and not DFT (78 atoms): 2 s on one shared H100.", "rev-vdW-DF2 relaxation of a slab in our DFT code, 5 runs (78 atoms): 53 to 92 s each on 16 vCPUs (AMD EPYC, Intel Xeon).", "rev-vdW-DF2 single point on a slab in our DFT code, with a search for lower electronic states, 4 runs (78 to 82 atoms): 32 to 297 s each on 16 vCPUs (AMD EPYC, Intel Xeon).", "a search for a fragment's poses with the learned potential PET-MAD (82 atoms): 140 s on 16 vCPUs (Intel Xeon).", "a search for a step's saddles with the learned potential PET-MAD (82 atoms): 753 s on 16 vCPUs (Intel Xeon).", "rev-vdW-DF2 search for a saddle and its ends in our DFT code, with the learned potential PET-MAD choosing the steps (82 atoms): 952 s on 16 vCPUs (Intel Xeon).", "r²SCAN+rVV10 single point on a slab in our DFT code, with a search for lower electronic states, 2 runs (78 to 82 atoms): 96 to 114 s each on 16 vCPUs (AMD EPYC).", "optB88-vdW single point on a slab in our DFT code, with a search for lower electronic states, 2 runs (78 to 82 atoms): 37 to 97 s each on 16 vCPUs (AMD EPYC, Intel Xeon).", "RPBE single point on a slab in our DFT code, with a search for lower electronic states, 2 runs (78 to 82 atoms): 26 to 29 s each on 16 vCPUs (AMD EPYC).", "rev-vdW-DF2 force constants of an adsorbate by finite differences in our DFT code (82 atoms): 452 s on 16 vCPUs (AMD EPYC)."]}